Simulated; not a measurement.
{"formula": "Ba2MgAl2Sb4", "space_group": "C2/m", "property": "Mössbauer parameters", "of": {"nucleus": "121Sb"}, "method": {"name": "r²SCAN+rVV10", "program": "dft", "known_error": "In our tests its isomer shifts missed 16 measured ones by 0.5 mm/s on average, and its quadrupole couplings missed 83 measured ones of various elements, three of them Sb's, by 10% in the median."}, "notes": ["The parameters are for atoms at rest. Velocities are for the γ ray of 37.13 keV. The coupling is eQVzz, for the ground level's tabulated quadrupole moment Q of −543 mb (Stone, IAEA, INDC(NDS)-0833, 2021). A site's number counts its element's sites in the structure's order.", "The isomer shift is against InSb, from the density at the nucleus by a straight line that is fitted to the measured shifts of 16 sites. In our tests that line put InSb itself at +0.47 mm/s, and not at zero. How well it ranks similar crystals hasn't been tested.", "Spin–orbit coupling is left out, which can move the gradients at and beside Sb. In our tests it moved some heavy elements' by next to nothing, and Bi's in Bi₂Se₃ by over half."], "caution": "The crystal's structure or ground state is in some doubt; see the notes after the results.", "values": {"sites": {"Sb1": {"isomer_shift_mm_per_s": 0.77, "quadrupole_coupling_mm_per_s": 2.36, "Vzz_1e21_V_per_m2": -5.39, "asymmetry": 0.62, "Vzz_axis": "at 58° to its shortest bond (to Al)"}, "Sb2": {"isomer_shift_mm_per_s": 0.94, "quadrupole_coupling_mm_per_s": -6.24, "Vzz_1e21_V_per_m2": 14.2, "asymmetry": 0.1, "Vzz_axis": "towards a neighbouring Al"}}, "mean_isomer_shift_mm_per_s": 0.86}, "structure": {"cell": {"a": 16.756, "b": 4.332, "c": 8.068, "beta": 109.15}, "sites": [["Ba", "4i", 0.1226, 0, 0.5491], ["Mg", "2a", 0, 0, 0], ["Al", "4i", 0.3309, 0, 0.0207], ["Sb", "4i", 0.2111, 0, 0.1952], ["Sb", "4i", 0.4854, 0, 0.2397]], "relaxed_in": "r²SCAN+rVV10", "starting_structure": "a calculated one from the Alexandria database"}, "ground_state": {"method": "r²SCAN+rVV10", "program": "dft", "energy_above_hull_meV_per_atom": 61, "magnetic_order": "none"}, "notes_on_the_results": {"notes": ["By Löwdin's projections, Sb1's valence shell holds 1.51 s and 3.82 p electrons, of which the p orbital along the axis of Vzz holds 1.34 electrons, and the two across it 1.24 each on average; Sb2's valence shell holds 1.56 s and 4.10 p electrons, of which the p orbital along the axis of Vzz holds 1.19 electrons, and the two across it 1.46 each on average. These counts move charge from anions to cations, so they compare only between sites with like neighbours, and to about 0.03 electron. In our tests such counts followed large changes of a gradient, but not always those of about 10%. In a few test crystals an s electron was worth about −19 mm/s of shift, and a p electron +1.", "The remaining notes are on the crystal's structure and ground state.", "In r²SCAN+rVV10, a gap as narrow as this crystal's is often half the real one, or less."]}, "run_times": {"this_property": ["r²SCAN+rVV10 single point with electric field gradients (9 atoms, 160 k-points): 10 s on 16 vCPUs (AMD EPYC).", "r²SCAN+rVV10 single point (9 atoms, 160 k-points): 11 s on 16 vCPUs (AMD EPYC).", "Together these used 5.6 vCPU-minutes."]}}